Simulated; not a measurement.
{"defect": "Ti in place of Hf", "place": "2.6 Å from the electrode's outer plane at interface 1", "stack": "amorphous HfO₂ between TiN(001) electrodes with 5.2 more O per nm²", "series": ["Ti in place of the oxide's cation, in a stack of amorphous HfO₂ between TiN(001) electrodes with 5.2 more O per nm², by its depth", "Impurities in place of the oxide's cation at interface 1, in a stack of amorphous HfO₂ between TiN(001) electrodes with 5.2 more O per nm², by the element", "Ti in place of the oxide's cation at the interface, for amorphous HfO₂ between electrodes, by the electrode"], "model": "The clean cell has 301 atoms and an area of 116 Å², with sides of 10.8 and 10.8 Å. It repeats the electrode and the oxide with no vacuum, so it's a shorted capacitor with two interfaces, whose outer planes of metal are 20.0 Å apart. The electrode is 5 atomic planes of rock-salt TiN(001). It has r²SCAN's lattice. The oxide has 6 O atoms beyond its formula for each interface. So thin a glass lies partly in layers along the electrodes. In r²SCAN this glass's bands lie about 0.3 eV higher in its middle than near its faces, which a charged defect feels, and which the given edges average out. The learned potential PET-MAD melted the oxide and cooled it over 19 ps to its bulk's density, with springs that kept the electrode whole and the layers from mixing. r²SCAN took the lowest of 3 such stacks, tried 14 local disturbances on it (none of the last round lowered it by over 0.06 eV), and relaxed its atoms and period. It is one model, and a real interface has many structures. A barrier comes from a straight line through the oxide's inner potentials, extended towards the metal, though in a glass they can bend. ", "method": "Plane-wave PAW DFT, with waves that fade out about a cutoff of 510 eV and end at 561, a shifted 2×2×1 k-mesh and 0.2 eV of Gaussian smearing, extrapolated to none. The meta-GGA r²SCAN relaxed all the atoms. The screened hybrid HSE06, the meta-GGA LAK and the GGA PBEsol are single points on its structures. Each functional's last run had a search for lower electronic states, and a free spin unless a note says otherwise. A hybrid gives the oxide the widest gap of these, and is the least suited to the metal. The learned potential PET-MAD relaxed 12 starts at this site. r²SCAN relaxed 3 of the resulting forms. Before r²SCAN's lowest form was chosen, another learned potential relaxed 64 distortions of the best so far, and r²SCAN relaxed 2 of the new forms that it gave. The lattice is the clean stack's. Every formation energy includes r²SCAN's step to a 4×4×1 mesh, which is +0.00 eV. The oxide's band edges are its bulk's in the same functional, lined up by the potential at its inner atoms. A glass's lie in the tails of its bands. The cell is neutral, so any charge on the defect comes from the electrodes, whose Fermi level sets it. Every value is for this cell's 8.6 × 10¹³ defects per cm², with no correction to a lone defect. Inside the oxide that density favours smaller charges, lowers a positive defect's levels and raises a negative one's. No value has vibrations or temperature.", "known_errors": "Against 10 measured barriers for electrons, in stacks with stoichiometric interfaces, HSE06 was 1.34 eV off on average (42% of their size), mostly too low. That failed our check, as it did no better between like cases than predicting no change. Against 8 measured barriers for electrons, in stacks with oxidised interfaces, HSE06 was 0.80 eV off on average (25% of their size), mostly too low. That failed our check, as it did no better between like cases than predicting no change. A defect's shift of the barrier had the measured sign in 9 of 9 cases in HSE06, as a median over sites, though 7 of those medians were under 0.1 eV. No formation energy or size of a shift was checked. Where this model's barriers differ from a real gate's, a defect inside the oxide can take another charge there, and its energy differs by about its charge times that. In r²SCAN, doubling the cell's area (at one k-point) lowered the formation energies of charged defects inside the oxide by 0.07 to 0.21 eV in HfO₂ (four cases, averaging 3.5% of their mean size) and by 0.4 to 0.5 eV in SiO₂ (three, 23%). It moved two in amorphous Al₂O₃ by −0.1 and +0.7 eV, the second of which had rebuilt the small cell's glass, and two at an interface by up to 0.06 eV. A harder search, from other random starts, agreed within 0.02 eV in 22 of 23 sampled cases, and lowered one O vacancy in a glass by 1.4 eV (23%). Both used only PET-MAD. Further starts from another learned potential lowered 5 of 50 cases by over 0.1 eV, by a median of 0.4 eV (19%) and up to 4.8, and the method says whether this case had those. No search annealed, so a lower form can still be missed, above all in a glass.", "notes": ["The barrier's shift is this form's, and not the defect's in general. In r²SCAN another form is 0.02 eV higher, and at this cell's density shifts it by −0.17 eV instead of −0.02."], "conventions": "A formation energy exchanges atoms with hcp Ti and hcp Hf. A solid element has its r²SCAN structure and no spin, and a hybrid's energy for a metal is a doubtful zero. Edges and peaks count from the Fermi level, and the near atoms' places from the defect, with z rising through the oxide from interface 1 to 2. The barrier runs from the Fermi level to the oxide's conduction edge. The bands' shift fades towards a far electrode because the two are shorted. The barrier's shift follows that of the bands back to the nearer interface, and a positive one raises the electrode's effective work function. A peak is one in the density of Kohn–Sham states on the oxide's atoms near the defect, between −5 and +2.8 eV, and isn't a charge transition level. An orbital of both spins that lay wholly on those atoms would count as two states.", "the_site_in_the_clean_stack_in_r²SCAN": [{"atom": "Hf191", "bonds_angstrom": ["O 1.99", "O 2.10", "O 2.13", "O 2.16", "O 2.20", "O 2.28", "O 2.45", "N 2.75"], "bader_charge": 2.7}], "formation_energy_eV": {"HSE06": 1.7, "LAK": 1.57, "r²SCAN": 1.73, "PBEsol": 1.67}, "shift_of_that_barrier_eV": {"HSE06": -0.02, "LAK": -0.02, "r²SCAN": -0.02, "PBEsol": -0.02}, "agreement_of_the_functionals": {"formation_energy": "the same sign in all, with a spread of 0.16 eV, or 10% of its mean size", "shift_of_the_barrier": "within 0.02 eV of zero in all, with a spread of 0.00 eV"}, "relaxed_structure": {"r²SCAN": {"bonds_angstrom": {"Ti302": {"O283": 1.97, "O291": 1.99, "O220": 1.99, "O275": 2.12, "O230": 2.42}}, "largest_move_of_a_host_atom_angstrom": {"within 5 Å": 0.34, "beyond": 0.19}, "near_atoms_angstrom": {"Ti302": [0.0, 0.0, 0.0], "O286": [-0.66, -1.02, 1.33], "O283": [0.78, 1.18, 1.37], "O291": [-0.5, 1.79, -0.69], "O220": [1.85, 0.07, -0.73], "O275": [-0.08, -1.98, -0.75], "O230": [-2.28, -0.44, -0.69], "N105": [-0.26, -0.12, -2.73], "O268": [-1.98, 1.33, 1.57], "O213": [2.24, -1.11, 1.64], "Hf160": [-1.93, -2.49, 0.29], "Hf266": [0.09, 3.06, 0.88], "Ti130": [1.85, 0.26, -2.63], "Ti123": [-0.65, 1.94, -2.58], "Ti109": [0.16, -2.23, -2.52], "Hf280": [-1.85, -0.28, 2.88], "Ti110": [-0.51, -2.57]}}}, "electrons": {"HSE06": {"peaks_that_it_adds_in_that_gap": [{"eV": 1.83, "state": "empty", "states_on_the_near_atoms": 4.0, "mostly_on": ["Ti302"]}], "bader_electrons_gained_by_the_electrode": -0.02, "bader_charges": {"Ti302": 2.4, "O286": -1.2, "O283": -1.29, "O291": -1.28, "O220": -1.28, "O275": -1.22, "O230": -1.33}, "their_changes_from_the_clean_stack": {"O286": 0.11, "O283": 0.06, "O291": 0.03, "O220": 0.03, "O275": 0.02, "O230": 0.03}, "spin_on_the_near_atoms_muB": 0.0, "shift_of_the_oxide's_bands_eV_by_distance_from_that_interface": {"5 Å": -0.02, "8 Å": -0.02, "10 Å": 0.0, "13 Å": 0.0, "16 Å": 0.0}}, "LAK": {"those_edges_as_the_layer_of_defects_shifts_them_eV": {"valence": -2.15, "conduction": 2.43}, "peaks_that_it_adds_in_that_gap": [{"eV": 1.39, "state": "empty", "states_on_the_near_atoms": 4.1, "mostly_on": ["Ti302"]}], "bader_electrons_gained_by_the_electrode": -0.03, "bader_charges": {"Ti302": 2.36, "O286": -1.2, "O283": -1.29, "O291": -1.27, "O220": -1.27, "O275": -1.21, "O230": -1.33}, "their_changes_from_the_clean_stack": {"O286": 0.12, "O283": 0.06, "O291": 0.04, "O220": 0.04, "O275": 0.02, "O230": 0.03}, "spin_on_the_near_atoms_muB": 0.0, "shift_of_the_oxide's_bands_eV_by_distance_from_that_interface": {"5 Å": -0.01, "8 Å": -0.02, "10 Å": 0.0, "13 Å": 0.0, "16 Å": 0.0}}, "r²SCAN": {"those_edges_as_the_layer_of_defects_shifts_them_eV": {"valence": -2.07}, "peaks_that_it_adds_in_that_gap": [{"eV": 1.38, "state": "empty", "states_on_the_near_atoms": 4.0, "mostly_on": ["Ti302"]}], "bader_electrons_gained_by_the_electrode": -0.01, "bader_charges": {"Ti302": 2.32, "O286": -1.18, "O283": -1.26, "O291": -1.25, "O220": -1.25, "O275": -1.19, "O230": -1.3}, "their_changes_from_the_clean_stack": {"O286": 0.11, "O283": 0.06, "O291": 0.04, "O220": 0.04, "O275": 0.02, "O230": 0.03}, "spin_on_the_near_atoms_muB": 0.0, "shift_of_the_oxide's_bands_eV_by_distance_from_that_interface": {"5 Å": -0.01, "8 Å": -0.02, "10 Å": 0.0, "13 Å": 0.0, "16 Å": 0.0}}, "PBEsol": {"those_edges_as_the_layer_of_defects_shifts_them_eV": {"valence": -1.81, "conduction": 2.08}, "peaks_that_it_adds_in_that_gap": [{"eV": 1.29, "state": "empty", "states_on_the_near_atoms": 4.0, "mostly_on": ["Ti302"]}], "bader_electrons_gained_by_the_electrode": -0.03, "bader_charges": {"Ti302": 2.21, "O286": -1.13, "O283": -1.21, "O291": -1.19, "O220": -1.2, "O275": -1.13, "O230": -1.25}, "their_changes_from_the_clean_stack": {"O286": 0.11, "O283": 0.06, "O291": 0.04, "O220": 0.04, "O275": 0.02, "O230": 0.03}, "spin_on_the_near_atoms_muB": 0.0, "shift_of_the_oxide's_bands_eV_by_distance_from_that_interface": {"5 Å": -0.01, "8 Å": -0.02, "10 Å": 0.0, "13 Å": 0.0, "16 Å": 0.0}}}, "run_times": ["search of the defect's forms with the learned potential PET-MAD (301 atoms): 219 s on 16 vCPUs (AMD EPYC).", "relaxation with r²SCAN, 6 runs (301 atoms): 154 to 840 s each on 16 vCPUs (AMD EPYC, Intel Xeon).", "single point with r²SCAN, 4 runs (301 atoms): 286 to 1,005 s each on 32 vCPUs (AMD EPYC, Intel Xeon).", "relaxations with a learned potential, and not DFT (301 atoms): 14 s on one shared H100.", "single point with HSE06, 2 runs (301 atoms): 254 to 276 s each on one H200.", "single point with LAK, 2 runs (301 atoms): 704 to 1,033 s each on 32 vCPUs (AMD EPYC, Intel Xeon).", "single point with PBEsol, 2 runs (301 atoms): 631 to 1,067 s each on 32 vCPUs (AMD EPYC, Intel Xeon)."]}